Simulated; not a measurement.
{"formula": "La2Co3Si5", "space_group": "Ibam", "property": "magnetic moments under pressure", "method": {"name": "r²SCAN, from cells of slightly less and more volume with the shape and atoms relaxed, at 0 K", "program": "dft", "known_error": "In our tests of r²SCAN on three strongly magnetic metals, the net moment's fall with pressure was within 12% of the measured one in two of them, but three times too small in YFe₂, and in 29 crystals whose d ln m/d ln V was 1 or more, another meta-GGA found no magnetic order in half, and typically differed by a factor of two in the rest."}, "notes": ["The remaining notes are on the crystal's structure and ground state.", "r²SCAN puts the magnetic metals Cr, Fe and Co too low in energy beside many of their compounds, so one that has been made can seem unstable, most of all where that element is among its competing phases.", "r²SCAN can give a metal moments that are too large, or that the real one lacks, and can choose the wrong order."], "caution": "The crystal's structure or ground state is in some doubt; see the notes after the results.", "values": {"log_moment_slope_with_log_volume": 3.45, "hydrostatic_bulk_modulus_GPa": 126}, "structure": {"cell": {"a": 9.73, "b": 11.524, "c": 5.756}, "sites": [["La", "8j", 0.2411, 0.3703, 0], ["Co", "4a", 0, 0, 0.25], ["Co", "8j", 0.114, 0.6336, 0], ["Si", "4b", 0.5, 0, 0.25], ["Si", "8g", 0, 0.2432, 0.25], ["Si", "8j", 0.1427, 0.1069, 0]], "relaxed_in": "r²SCAN", "starting_structure": "a calculated one from the Alexandria database"}, "ground_state": {"method": "r²SCAN", "program": "dft", "energy_above_hull_meV_per_atom": 40, "magnetic_order": "antiferromagnetic", "kind_of_order_is_decided_in_this_method": false}, "notes_on_the_results": {"notes": ["With 2% less and more volume (steps of 0.02 in ln V), and the shape and atoms relaxed, in the same magnetic order, the pressure changes by +2.63 and −2.40 GPa, which is a bulk modulus of 126 GPa. Each 1% of volume changes a by 0.27%, b by 0.33% and c by 0.40%.", "The integral of the spin density's size, which is 0.16 μB per atom, changes by −6.93% when squeezed and by +6.87% when stretched, so d ln m/d ln V is 3.45.", "The remaining notes are on the crystal's structure and ground state.", "The magnetic order is undecided, since the lowest states are too close to rank with confidence."]}, "run_times": {"this_property": ["r²SCAN relaxation in a fixed cell, 7 runs (40 atoms, 160 k-points, spin-polarised): from 70 s (3 steps) to 6.4 min (4 steps) on 16 vCPUs, summing to 28 min."]}}